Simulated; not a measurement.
{"formula": "Sr2Pd4AuBi3", "space_group": "P-4m2", "property": "Bader charges", "method": {"name": "r²SCAN+rVV10, with Bader's analysis of the density", "program": "our DFT code", "known_error": "In our tests on over 100 crystals, our DFT code's and VASP's mean charges of an element differed by 0.01 e in the median, and by about 0.3 e at most, in perchlorates, where our DFT code's match a calculation with all the electrons."}, "notes": ["Sites are numbered by element in the order of the structure's list, and are given only where an element's atoms differ by 0.05 e or more.", "A Bader charge is not an oxidation state: in a salt it's usually smaller, and in an alloy it also counts how the atoms share the space.", "Our own script averages the atoms' charges, and gives any maximum of the density on a bond between two like atoms of a non-metal or metalloid to those atoms.", "Electrons between the atoms, as in an electride, count as an atom's unless the density has a maximum there.", "The values leave out spin–orbit coupling."], "values": {"mean_charges_e": {"Sr": 1.45, "Pd": -0.58, "Au": -0.55, "Bi": -0.01}, "charges_of_unlike_sites_e": {"Bi1": 0.04, "Bi2": -0.04}, "mean_basin_volumes_Å3": {"Sr": 20.1, "Pd": 22.8, "Au": 25.3, "Bi": 27.9}}, "structure": {"cell": {"a": 4.762, "c": 10.598}, "sites": [["Sr", "2g", 0, 0.5, 0.2531], ["Pd", "1a", 0, 0, 0], ["Pd", "1b", 0.5, 0.5, 0], ["Pd", "2g", 0, 0.5, 0.6212], ["Au", "1c", 0.5, 0.5, 0.5], ["Bi", "1d", 0, 0, 0.5], ["Bi", "2g", 0, 0.5, 0.8724]], "relaxed_in": "r²SCAN+rVV10", "starting_structure": "a calculated one from the Alexandria database"}, "ground_state": {"method": "r²SCAN+rVV10", "program": "our DFT code", "energy_above_hull_meV_per_atom": 28, "magnetic_order": "none"}, "run_times": {"this_property": ["Our DFT code, r²SCAN+rVV10 single point with Bader charges (10 atoms, 384 k-points): 53 s on 4 vCPUs (AMD EPYC)."]}}